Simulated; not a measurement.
{"formula": "Cd4Te3S", "space_group": "Pmm2", "property": "point defect", "of": {"defect": "In on Cd's site", "site": ["Cd", "1a", 0, 0, 0]}, "method": {"name": "HSE06 supercell at one k-point, with the atoms held where r²SCAN+rVV10 left them after a search in PBEsol, and corrected for its size", "program": "VASP 6.6.1, with our DFT code for the band gap and the permittivities, and pydefect 0.10.1 for the correction", "known_error": "Twenty donors' levels were 0.13 eV from measured ones on average, but the eight deeper than 0.1 eV were 0.3 off and the worst 1.2."}, "notes": ["Charges from +1 to −1 were calculated, in a supercell of 48 atoms whose images lie 11.0 Å apart. There, at one mean-value k-point, away from Γ, VASP relaxed 14 defect structures with PBEsol, and then, with r²SCAN+rVV10, the best at each charge that the defect held. A relaxation stops, often at its first step in the second functional, once it is predicted to gain under 4 meV more in the first or 8 meV in the second, and that gain is counted. One that runs out of steps may have up to 50 meV left. The size correction (after Kumagai and Oba) uses a static permittivity of 10.3 to 10.6 by axis. Of three sites it is on the one that is lowest at a charge of +1, by 0.07 and 0.15 eV in PBEsol. Its other charges were started only there, and on another site its levels may differ.", "Only the nearest neighbours are listed, so longer bonds may be left out.", "A shallow level's depth isn't the hybrid's own, since the model takes its mass and permittivity from the study in r²SCAN.", "The remaining notes are on the crystal's structure and ground state.", "Without spin–orbit coupling, a narrow gap in r²SCAN+rVV10 of a compound of Sb, Te, Hg or Tl can be too wide as well as too narrow.", "With spin–orbit coupling a gap in r²SCAN+rVV10 is usually too narrow, so it needn't be nearer the real one than the gap without."], "caution": "The crystal's structure or ground state is in some doubt; see the notes after the results.", "values": {"host_band_gap_eV": 1.35, "stable_charges": [1, 0], "transition_levels": [{"charges": "+1/0", "above_valence_band_eV": 1.34, "below_conduction_band_eV": 0.01, "kind": "shallow donor"}]}, "structure": {"cell": {"a": 4.493, "b": 9.017, "c": 6.305}, "sites": [["Cd", "1a", 0, 0, 0], ["Cd", "1b", 0, 0.5, 0.0561], ["Cd", "2h", 0.5, 0.2697, 0.4989], ["Te", "1c", 0.5, 0, 0.2673], ["Te", "2g", 0, 0.2628, 0.7653], ["S", "1d", 0.5, 0.5, 0.2623]], "relaxed_in": "r²SCAN+rVV10", "starting_structure": "a calculated one, made by putting other elements into a structure from the Materials Project or the Crystallography Open Database and relaxing it with the learned potential PET-OMat"}, "ground_state": {"method": "r²SCAN+rVV10", "program": "our DFT code", "energy_above_hull_meV_per_atom": 21, "magnetic_order": "none"}, "notes_on_the_results": {"notes": ["VASP then ran HSE06 on two of the defect's structures and on the perfect cell, with the atoms held. Those are the states that were stable in r²SCAN or might become so, and the hybrid hasn't tested any other charge. The valence-band top is the perfect cell's highest level, moved by r²SCAN's step from its k-point to the true top, and the gap of 1.3 eV is HSE06's by our DFT code. These values leave out spin–orbit coupling, which narrows the ground state's gap by 0.18 eV.", "As the Fermi level rises through the gap, the defect's charge goes from +1 to 0. (+1/0) is shallow: no deeper state of its electron was found, and a hydrogen-like model with a calculated band mass of 0.12 free-electron masses binds it by roughly 0.015 eV. No negative state was found to be stable in the gap.", "Counting from the valence-band top, the study from r²SCAN+rVV10's energies, in the same gap, has (+1/0) shallow, about 0.015 eV from the conduction-band bottom by a hydrogen-like model.", "At a charge of +1, it has 4 Te at 2.79 Å, where Cd had 4 Te at 2.80 Å.", "At a charge of −1 the extra electrons spread widely from each of the search's usual starting structures that settled in PBEsol, whose conduction band lies too low. So four distorted starting structures were relaxed again at a k-point where that band lies 0.47 eV higher. The lowest structure that kept those electrons localised was relaxed in r²SCAN+rVV10 at the usual k-point, and kept them there too.", "The remaining notes are on the crystal's structure and ground state.", "Another structure of this formula, one from Alexandria in space group Pmn2_1, lies 7 meV per atom below the crystal."]}, "run_times": {"this_property": ["Our DFT code, r²SCAN single point, 2 runs (8 atoms): 12 s (140 k-points) and 21 s (36 k-points) on 4 vCPUs (AMD EPYC).", "Our DFT code, r²SCAN single point with band energies, 4 runs (8 atoms): from 11 s (96 k-points, bands at 4 k-points) to 65 s (96 k-points, bands at 108 k-points) on 4 vCPUs, summing to 2.3 min.", "Our DFT code, HSE06 single point (8 atoms, 72 k-points): 81 s on 16 vCPUs (AMD EPYC).", "Our DFT code, r²SCAN DFPT Γ-point phonons, permittivity and Born charges with their ground state (8 atoms, 96 k-points, 350-point k-mesh for the density and further k-points of its own for the field's response): 9.9 min on 4 vCPUs (Intel Xeon Platinum 8488C).", "pydefect, finite-size charge corrections, 18 runs: 2 to 4 s each on 4 vCPUs (AMD EPYC), summing to 42 s.", "Its runs, timed or not, include those on the perfect crystal, and the semilocal search for the defect's structures."]}}